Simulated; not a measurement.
{"property": "adsorption energy", "adsorbate": "Sn(NMe2)4", "adsorbate_name": "tetrakis(dimethylamido)tin", "adsorbate_formula": "C8H24N4Sn", "surface": "bare Ta(110)", "series": ["Adsorption of the compounds M(NMe2)4 on bare Ta(110), changing the central atom M", "Adsorption of Sn(NMe2)4 on the close-packed faces of bare metals, changing the metal"], "definition": "The energy of the slab with one adsorbate, less those of the relaxed clean slab and the free adsorbate, so that a negative one means binding. It has no zero-point, thermal or spin–orbit term.", "method": "Plane-wave PAW DFT, with a dipole correction and Gaussian smearing of 0.2 eV, extrapolated to none. r²SCAN+rVV10 relaxed the slabs at a cutoff of 570 eV with a shifted 3×3 mesh. rev-vdW-DF2 and vdW-DF2 each relaxed the lowest structure and its references again, with no search of its own (so a looser form may be lower in it) and with the slab scaled to its own lattice, at 510 eV (570 for vdW-DF2). The free adsorbate is in a box, at Γ with 0.01 eV of smearing, relaxed from a conformer that the learned potential OrbMol chose. The DFT code's cutoffs are the middle of a smooth edge, and its single points have its search for lower electronic states. The slab's runs have no spin.", "slab": "The slab was cut from the bulk crystal, with 4 atomic layers. The lowest 2 are held at the bulk's places. Its cell has 64 Ta, and one adsorbate on one side, which is 0.81 per nm².", "search": "The learned potential PET-MAD with D3 and another learned potential proposed poses from 240 starts and 48 further moves. DFT took a few steps in 18 trials, and went on to relax 5. The search was for the whole molecule, and didn't look for its reactions, whose products may lie much lower. Starts were put in contact, so a barrier may lie between the gas and a structure here.", "known_errors": "Against 21 measured energies of atoms, CH₃, CO and NO on late transition metals, most at a higher coverage than ours, r²SCAN+rVV10 failed our check. It missed them by 0.55 eV on average (23% of their mean), always binding too strongly, and changes between like cases by 0.14 eV (38%). The other methods' errors in the energies were 20% in rev-vdW-DF2, 8% in vdW-DF2 and 8% in RPBE. For CO and NO alone r²SCAN+rVV10's error was 51%, and it put CO on another site on 4 of 5 metals where it is measured on top. None of those adsorbates had Sn. Against the RPA on its own structures, on Cu, Ru, Mo and TiN, r²SCAN+rVV10 bound molecules more strongly by 0.42 eV on average (44%, in 38 cases), and atoms and radicals by 0.45 eV (12%, in 17). rev-vdW-DF2 did so by 21% and 13%. In 70 random cases, two searches that were at least as thorough as this one differed by over 0.05 eV in five (by up to 1.2 eV, or about 50%), and in a sixth only one of them found a minimum with the molecule whole. So a lower structure is missed in a few per cent or more. In 25 cases, 1.3 to 2 times the area moved the energy by 0.02 eV on average (1%), and 0.19 at most. On ten metallic faces two more held layers moved CO's and O's energies by 0.06 eV on average (2%), and by 0.13 at most.", "outcome": "No start stayed whole when DFT relaxed it, even one that began with no bond to the surface, so there is no value for the whole adsorbate. The rest is for the lowest product of those starts or of the same at other sites, which needn't be the lowest that there is.", "energy_of_that_product_eV": {"r²SCAN+rVV10": -8.42, "rev-vdW-DF2": null, "vdW-DF2": null}, "why_null": {"rev-vdW-DF2": "It didn't keep this form in that functional. It is split into C4H12N2Sn (bonded to the surface's Ta), C2H4N (bonded to the surface's Ta), 2 × H (bonded to the surface's Ta) and C2H6N (bonded to the surface's Ta). Within the adsorbate 2 Sn–N and 2 C–H bonds opened.", "vdW-DF2": "It didn't keep this form in that functional. It is split into C4H12N2Sn (bonded to the surface's Ta), C2H4N (bonded to the surface's Ta), 2 × H (bonded to the surface's Ta) and C2H6N (bonded to the surface's Ta). Within the adsorbate 2 Sn–N and 2 C–H bonds opened."}, "in_r²SCAN+rVV10": {"geometry": {"about": "A bond here is a distance within 0.4 Å of the sum of two covalent radii, or 0.3 Å with H.", "binding": "It is split into C6H18N3Sn (bonded to the surface's Ta), C2H4N (bonded to the surface's Ta) and 2 × H (bonded to the surface's Ta). Within the adsorbate 1 Sn–N and 2 C–H bonds opened.", "bonds_to_the_surface": {"adsorbate C (which had bonds to 3 H and 1 N) to surface Ta": {"ang": [2.22, 2.25, 2.33], "bond_index_ICOBI": [0.55, 0.44, 0.38]}, "adsorbate N (which had bonds to 2 C and 1 Sn) to surface Ta": {"ang": [2.17, 2.17, 2.33, 2.34], "bond_index_ICOBI": [0.48, 0.58, 0.27, 0.26]}, "adsorbate Sn (which had bonds to 4 N) to surface Ta": {"ang": [2.86, 3.09], "bond_index_ICOBI": [0.4, 0.29]}, "adsorbate H (which had bonds to 1 C) to surface Ta": {"ang": [1.92, 2.02, 2.02, 2.03, 2.03, 2.11], "bond_index_ICOBI": [0.3, 0.23, 0.25, 0.23, 0.25, 0.19]}}, "height_of_its_lowest_N_over_the_outermost_Ta_ang": 1.47, "its_most_changed_bonds_free_and_adsorbed_ang": {"Sn–N": [[2.033, 2.376], [2.033, 2.103], [2.033, 2.051]], "C–N": [[1.451, 1.407], [1.451, 1.482], [1.451, 1.47], [1.451, 1.469]], "C–H": [[1.102, 1.123], [1.102, 1.093], [1.098, 1.104], [1.102, 1.097]]}, "largest_move_in_the_slab_but_for_H_ang": {"Ta": 0.39}, "shortest_distance_to_its_periodic_images_ang": 2.97}, "rVV10's_term_within_the_whole_eV": -1.23, "bader_charges_e": {"net_on_the_adsorbate's_atoms": -3.19, "at_its_closest_bonds_before_and_after": {"adsorbate C (which had bonds to 3 H and 1 N)": [0.4, -0.37], "adsorbate N (which had bonds to 2 C and 1 Sn)": [-1.24, -1.37], "adsorbate Sn (which had bonds to 4 N)": [2.14, 1.04], "adsorbate H (which had bonds to 1 C)": [0.0, -0.56]}}, "dipole_of_the_free_adsorbate_debye": 0.0, "work_function_clean_and_covered_eV": [4.98, 3.68], "d_band_centre_of_the_clean_site_from_the_fermi_level_eV": {"Ta": 1.24}, "other_relaxed_structures": [{"binding": "It is split into C4H12N2Sn (bonded to the surface's Ta), C2H6N (bonded to the surface's Ta), C2H4N (bonded to the surface's Ta) and 2 × H (bonded to the surface's Ta). Within the adsorbate 2 Sn–N and 2 C–H bonds opened.", "energy_from_the_same_zero_eV": -8.26}], "structure": {"about": "In Å, from the slab's nearest atom, with z along the outward normal.", "cell_ang": [[11.41, 0.0, 0.0], [-3.803, 10.757, 0.0], [0.0, 0.0, 31.0]], "adsorbate": ["Sn 2.17 -3.16 2.53", "C -0.83 -2.99 3.39", "N 0.52 -2.63 3.72", "C 0.58 -1.22 4.09", "H -1.25 -2.39 2.54", "H -1.49 -2.79 4.25", "H -0.92 -4.04 3.13", "H 1.61 -0.93 4.33", "H -0.04 -1.05 4.98", "H 0.21 -0.56 3.30", "C 5.05 0.53 2.86", "N 4.54 0.91 1.52", "C 3.44 1.79 1.53", "H 4.27 -0.03 3.40", "H 5.33 1.42 3.41", "H 5.93 -0.11 2.75", "H 5.23 4.46 1.10", "H 1.32 0.89 1.07", "H 3.07 2.00 2.54", "C 0.93 -6.07 3.33", "N 2.06 -5.53 2.56", "C 3.30 -5.96 3.23", "H 0.91 -5.66 4.35", "H -0.02 -5.83 2.84", "H 1.00 -7.16 3.38", "H 3.28 -5.69 4.29", "H 4.17 -5.49 2.77", "H 3.42 -7.05 3.15", "C 3.12 -3.12 5.43", "N 3.49 -2.84 4.06", "C 4.92 -2.88 3.88", "H 2.04 -3.17 5.53", "H 3.49 -2.32 6.10", "H 3.55 -4.07 5.80", "H 5.20 -2.63 2.85", "H 5.36 -3.87 4.10", "H 5.42 -2.15 4.54"], "nearest_atoms_of_the_slab": ["Ta 0.00 0.00 0.00", "Ta 3.81 5.39 0.01", "Ta 4.89 2.74 0.10", "Ta 2.89 -0.01 0.16", "Ta 6.72 5.30 0.00", "Ta 1.98 2.64 0.09", "Ta 1.94 -5.42 0.40", "Ta 5.79 -0.04 0.03", "Ta -1.81 -2.69 0.03", "Ta 4.77 -5.41 0.00", "Ta 1.06 -2.68 -0.06", "Ta -0.92 2.69 0.00", "Ta 3.93 -2.72 0.03", "Ta 6.75 -2.72 0.02", "Ta 7.77 2.61 -0.01", "Ta 1.01 1.34 -2.22", "Ta 5.78 4.01 -2.26", "Ta -2.79 -0.08 0.02", "Ta 3.87 1.32 -2.19"]}}, "orbital_levels_from_the_vacuum_eV": {"about": "An empty level within 1.2 eV of the vacuum is left out.", "r²SCAN+rVV10": {"free_adsorbate": {"highest_filled": -4.72}}}, "runs_below": "They are those on the slab with its adsorbate, and any that ran out of memory. The references' had like inputs, and are left out with their warnings. The first steps were stopped after six on purpose, which the DFT code can call a failure.", "run_times": ["run in the DFT code that needed more memory, 18 runs: 44 to 841 s each on 8 vCPUs (AMD EPYC, Intel Xeon).", "relaxations with a learned potential, and not DFT (101 atoms): 69 s on one shared H100.", "search for poses with the learned potential PET-MAD-S 1.6.0 and D3 (101 atoms): 1,697 s on 16 vCPUs (AMD EPYC).", "r²SCAN+rVV10 first steps from several poses in the DFT code, 5 runs (101 atoms): 1,251 to 4,135 s each on 16 vCPUs (AMD EPYC, Intel Xeon).", "r²SCAN+rVV10 relaxation, 6 runs (101 atoms): 679 to 6,045 s each on 16 vCPUs (AMD EPYC, Intel Xeon).", "run in the DFT code that needed more memory: 507 s on 16 vCPUs (AMD EPYC).", "r²SCAN+rVV10 single point (101 atoms): 454 s on 32 vCPUs (AMD EPYC).", "r²SCAN+rVV10 single point (101 atoms): 952 s on 16 vCPUs (Intel Xeon).", "rev-vdW-DF2 relaxation (101 atoms): 2,679 s on 16 vCPUs (Intel Xeon).", "rev-vdW-DF2 single point (101 atoms): 208 s on 16 vCPUs (Intel Xeon).", "vdW-DF2 relaxation (101 atoms): 3,027 s on 16 vCPUs (AMD EPYC).", "vdW-DF2 single point (101 atoms): 171 s on 16 vCPUs (AMD EPYC)."]}